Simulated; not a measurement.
{"formula": "Ti2Ni4Ga3", "space_group": "C2/m", "property": "optical response and colour of a metal", "method": {"name": "r²SCAN", "program": "dft", "known_error": "In our tests on 21 metals, its reflectance near 633 nm missed the measured one by 4 percentage points in the median, but by 19 to 28 in copper, TiN and AuAl₂, and in an earlier test by 38 in VN."}, "notes": ["The spectrum is that of independent particles, without local fields or spin–orbit coupling. The free electrons' damping isn't calculated, but taken as 0.1 eV. The transitions between bands are smeared by 0.1 eV, and their lifetimes, which would smooth peaks and dips, are left out.", "A reflectance is a flat surface's at normal incidence, and the colour is that of its mirror reflection in daylight. They and ε are means over polarisations. The film is free-standing and has that mean ε, and the sunlight is AM1.5G. The sphere is far smaller than the wavelength, and a value for a range is a mean over photon energy.", "The lowest plasmon is taken as the first energy at which ε₁ rises through zero with an ε₂ under 2, or under 5 if that zero is sharp. The strongest peak of energy loss can lie far higher. Over 8 eV ε₁ often grazes zero, so the plasmon can be many eV wide, and another zero could have counted. Its energy hasn't been tested against measurement."], "values": {"unscreened_plasma_energy_of_free_electrons_eV": 2.64, "least_unscreened_plasma_energy_over_polarisations_eV": 2.57, "polarisation_of_plasmon_and_onset": "none, as they are those of the mean ε", "lowest_plasmon_eV": 15.8, "interband_onset_eV": null, "reflectance_percent": {"450 nm": 53, "550 nm": 50, "633 nm": 49, "650 nm": 48}, "permittivity_at_633_nm": {"ε1": 11, "ε2": 20}, "interband_ε2": {"0.5 eV": 67, "0.75 eV": 38, "1 eV": 18, "1.25 eV": 17, "1.5 eV": 19, "2 eV": 20, "3 eV": 21, "5 eV": 8.2}, "colour_CIELAB": {"L*": 76, "a*": 0, "b*": -2, "C*": 2}, "sunlight_absorbed_by_an_opaque_piece_percent": 48, "daylight_through_a_10_nm_film_percent": 20, "width_of_hyperbolic_range_eV": 0.0, "absorption_of_a_small_sphere_in_water_um2_per_um3": {"400 to 700 nm": 9.6, "700 to 1350 nm": 5.5}, "mean_interband_ε2_from_800_to_2500_nm": 28}, "structure": {"cell": {"a": 7.275, "b": 4.185, "c": 7.791, "beta": 98.76}, "sites": [["Ti", "4i", 0.3683, 0, 0.2238], ["Ni", "4i", 0.0477, 0, 0.3299], ["Ni", "4i", 0.3121, 0, 0.9099], ["Ga", "2a", 0, 0, 0], ["Ga", "4i", 0.2713, 0, 0.5961]], "relaxed_in": "r²SCAN", "starting_structure": "a calculated one from the Alexandria database"}, "ground_state": {"method": "r²SCAN", "program": "dft", "energy_above_hull_meV_per_atom": 72, "magnetic_order": "none"}, "notes_on_the_results": {"notes": ["The free electrons' plasma energy is 2.64 eV (2.7 nearly perpendicular to the ab plane, 2.6 along b and 2.6 at 9° from a). The mean ε₁ first rises through zero at 1.04 eV, but with an ε₂ of 18 that is too damped to count as a plasmon. The lowest zero that is sharp, or has little loss, is the plasmon at 15.80 eV.", "Up to 8 eV, the mean ε₂ of the transitions between bands has a local peak of 24 at 2.6 eV. It is already over 1 at 0.3 eV, the lowest energy that is looked at, so no onset is given. A clear window, in which it stays under 1 just above the plasmon, is looked for only where the plasmon lies under 5 eV.", "At 633 nm, depending on the polarisation, the reflectance runs from 45 to 51%, a contrast of 6 points.", "The absorption of a small sphere of it in water has no strong, clear peak between 0.5 and 5 eV, but rises to 65 μm² per μm³ by 5 eV. The sphere's plasmon needs ε₁ near −3.5 and a small ε₂.", "From 0.95 eV to 1.23 eV, ε₁ is negative for one polarisation and positive for another, and that is the widest of several such stretches. But to count as hyperbolic it has to be larger in size than ε₂ in both, and no such range is 0.05 eV wide. Within that stretch it comes nearest at 1.06 eV, where ε is −9.6 + 20i at 12° from c and 7.2 + 15i along b."]}, "run_times": {"this_property": ["r²SCAN single point with independent-particle optics (9 atoms, 576 k-points, 144-point k-mesh for the optics, 136 bands, k·p interpolation between the k-points): 2.1 min on 4 vCPUs (AMD EPYC)."]}}